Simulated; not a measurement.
{"formula": "RbCuMn2Cl8", "space_group": "P-3", "property": "refractive index and optical absorption", "method": {"name": "r²SCAN+U+rVV10 by independent particles, moved to HSE06's gap, without excitons, local fields, phonons or spin–orbit coupling", "program": "dft", "known_error": "We have no test on magnets, and in our tests on 54 other crystals with direct gaps over 1.2 eV, it missed the refractive index measured below the gap by 3% on average."}, "notes": ["HSE06 can hold up moments and open a false gap in a compound that is really a metal, as many with one d electron or a mixed valence are.", "The onsets share the error of HSE06's gap. In our tests on 44 magnetic insulators of 3d metals, HSE06 missed the measured gap, mostly an edge of absorption, by 0.7 eV on average, and was usually too wide.", "Coordinates of k are in the reciprocal axes of the conventional cell.", "The remaining notes are on the crystal's structure and ground state.", "r²SCAN binds monovalent Cu in halides too weakly against divalent Cu and the metal, by 0.3 to 0.5 eV for each Cu atom in our tests against measurement. So it makes the real CuCl, CuBr and CuI unstable, and halides with less Cu too stable.", "r²SCAN+U+rVV10 can choose the wrong magnetic order, or give one to a crystal that really has none."], "caution": "Some of these results are doubtful; see the notes after them.", "structure": {"cell": {"a": 6.241, "c": 8.665}, "sites": [["Rb", "1a", 0, 0, 0], ["Cu", "1b", 0, 0, 0.5], ["Mn", "2d", "1/3", "2/3", 0.2727], ["Cl", "2d", "1/3", "2/3", 0.0091], ["Cl", "6g", -0.0243, 0.2936, 0.34]], "relaxed_in": "r²SCAN+U+rVV10 (U = 1.7 eV on Mn)", "starting_structure": "a calculated one from the Alexandria database"}, "values": {"refractive_index_at_long_wavelengths": 2.75, "electronic_permittivity": 7.59, "refractive_index_at_589_nm": 1.52, "refractive_index_at_589_nm_by_polarisation": {"across c": 1.54, "along c": 1.48}, "birefringence_at_long_wavelengths": 0.269, "birefringence_at_589_nm": 0.058, "abbe_number": null, "onset_of_direct_absorption_at_1_per_μm_eV": 0.93, "onset_above_band_gap_eV": 0.17, "onset_of_direct_absorption_at_10_per_μm_eV": 1.02, "direct_absorption_at_589_nm_per_μm": 13, "efficiency_of_an_ideal_solar_cell_0.5_μm_thick_by_direct_absorption_percent": 22.8}, "ground_state": {"method": "r²SCAN+U+rVV10", "program": "dft", "energy_above_hull_meV_per_atom": 89, "magnetic_order": "ferrimagnetic"}, "notes_on_the_results": {"notes": ["Every transition is moved up by 0.55 eV, which makes the least direct gap 0.90 eV, as in HSE06. The band gap in HSE06 is 0.76 eV, and without phonons nothing is absorbed between the two.", "The transition across r²SCAN+U+rVV10's least direct gap, at a point near k = (0.18, 0.31, 0.37), is forbidden or nearly so: its Kane energy 2|p|²/m is under 0.01 eV. No transition at that point up to 3.0 eV higher has a mean Kane energy of 1 eV.", "The polarisations' onsets lie close together: their spread, from where one reaches 1 per μm to where all do, is 0.02 eV.", "Up to 8 eV, the mean ε₂, smoothed by 0.1 eV, has peaks of 16 at 1.2 eV, 2.1 at 2.6 eV, 1.6 at 5.9 eV and 1.6 at 7.3 eV.", "Light of 589 nm lies above the direct gap, so the index there is the real part of a complex one, which we haven't tested and which can change fast with the wavelength. The mean index rises by 0.6412 from 656 to 486 nm, for an Abbe number of 0.8, which doesn't count, since the crystal absorbs at or near those wavelengths.", "Sunlight (AM1.5G) offers 56.9 mA/cm² above the band gap of 0.76 eV, of which a film 500 nm thick on a mirror, with no reflection at its front, absorbs 51.6 by direct transitions. With only the radiative loss of a perfect absorber with that gap, a film's efficiency would be 22.8%. That is as uncertain as the absorption near the edge.", "The shift exceeds the gap that it corrects, so the strength of the absorption near the edge is uncertain. Where that absorption is strong, the index is uncertain too, even at long wavelengths. In a magnet one shift for all transitions is crude, and those within an ion's own shell, which colour many such crystals, are missing.", "The remaining notes are on the crystal's structure and ground state.", "The crystal has moments on Cu, which has no U, and in our tests on such compounds so narrow a gap in r²SCAN+U+rVV10 was typically a seventh of HSE06's."]}, "run_times": {"this_property": ["HSE06 single point with band energies, 3 runs (12 atoms, 24 k-points, spin-polarised): from 52 s to 71 s (both of those: bands at 4 k-points) on 16 vCPUs (Intel Xeon), summing to 3.2 min.", "PBEsol+U single point, 6 runs (12 atoms, 12 k-points, spin-polarised): 7 to 14 s each on 4 vCPUs (Intel Xeon), summing to 67 s.", "PBEsol+U search for the lowest filling of the orbitals (12 atoms, 12 k-points, spin-polarised, light settings): 22 s on 4 vCPUs (Intel Xeon).", "r²SCAN+U+rVV10 single point with independent-particle optics (12 atoms, 144 k-points, 125 bands, k·p interpolation between the k-points, spin-polarised): 51 s on 16 vCPUs (Intel Xeon).", "r²SCAN+U+rVV10 single point with independent-particle optics (12 atoms, 144 k-points, 1 k-point for the optics, 26 empty bands, spin-polarised): 40 s on 16 vCPUs (Intel Xeon).", "Together these used 81 vCPU-minutes."]}}